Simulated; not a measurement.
{"formula": "BaMoN3", "space_group": "C2/m", "property": "effective masses", "method": {"name": "r²SCAN without spin–orbit coupling or phonons, as the bare bands' conductivity masses, averaged over each edge's carriers at 300 K", "program": "The DFT code and BoltzTraP2 26.3.1"}, "notes": ["A carrier's mass is the harmonic mean over directions.", "The distance to the next band is the least at one k-point, among the states within 0.1 eV of the edge.", "Coordinates of k are in the reciprocal axes of the conventional cell."], "caution": "Some of these results are doubtful; see the notes after them.", "values": {"electron_mass_mₑ": 2.5, "electron_masses_by_direction_mₑ": {"along b": 0.96, "at 5° from the normal to the bc plane": 13, "at 5° from c": 16}, "electron_density_of_states_mass_mₑ": 5.6, "effective_density_of_conduction_states_at_300_K_per_cm3": 3.3e+20, "conduction_bottom_at": "near k = (0.33, 0, 0.19)", "distance_to_the_next_conduction_band_eV": 0.99, "hole_mass_mₑ": 2.1, "hole_masses_by_direction_mₑ": {"at 13° from [10−1]": 1.6, "along b": 2.0, "at 27° from [101]": 3.0}, "hole_density_of_states_mass_mₑ": 2.9, "effective_density_of_valence_states_at_300_K_per_cm3": 1.2e+20, "valence_top_at": "near k = (0.34, 0, −0.1)", "distance_to_the_next_valence_band_eV": 0.79}, "structure": {"cell": {"a": 13.652, "b": 3.895, "c": 6.54, "beta": 105.31}, "sites": [["Ba", "4i", 0.1051, 0, 0.3149], ["Mo", "4i", 0.3388, 0, 0.1214], ["N", "4i", 0.1886, 0, 0.9846], ["N", "4i", 0.3534, 0, 0.3976], ["N", "4i", 0.4705, 0, 0.0646]], "relaxed_in": "r²SCAN", "starting_structure": "a calculated one from the Alexandria database"}, "ground_state": {"method": "r²SCAN", "program": "dft", "energy_above_hull_meV_per_atom": 68, "magnetic_order": "none"}, "notes_on_the_results": {"notes": ["HSE06 puts the conduction bottom at zone-boundary point k = (1, 0, 0), so the electrons' masses may differ from these.", "The gap of these bands, 0.68 eV, is well under HSE06's with spin–orbit coupling, 1.24, so their edges may be other states than the real ones, or have other shapes.", "The remaining notes are on the crystal's structure and ground state.", "At its size, the gap in r²SCAN is typically 20 to 40% too narrow, by our tests, and can be under half the real one."], "on_the_method": {"known_error": "These bands' gap is far from HSE06's, which our tests don't cover, and a light band's mass can then be off by a factor of two or more."}}, "run_times": {"this_property": ["r²SCAN single point with band energies, 5 runs (10 atoms, 128 k-points): from 8 s (bands at 292 k-points) to 12 s (bands at 320 k-points) on 16 vCPUs (AMD EPYC), summing to 48 s.", "r²SCAN single point with band energies (10 atoms, 128 k-points, bands at 2 k-points): 11 s on 4 vCPUs (AMD EPYC).", "BoltzTraP2, band interpolation and Boltzmann transport (10 atoms, 3 bands, 619 irreducible k-points): 8 s on 4 vCPUs (AMD EPYC).", "Together these used 14 vCPU-minutes."]}}